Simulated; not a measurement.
{"formula": "MgGaSb", "space_group": "Pnma", "property": "Mössbauer parameters", "of": {"nucleus": "121Sb"}, "method": {"name": "r²SCAN", "program": "dft", "known_error": "In our tests its isomer shifts missed 16 measured ones by 0.5 mm/s on average, and its quadrupole couplings missed 83 measured ones of various elements, three of them Sb's, by 10% in the median."}, "notes": ["The parameters are for atoms at rest. Velocities are for the γ ray of 37.13 keV. The coupling is eQVzz, for the ground level's tabulated quadrupole moment Q of −543 mb (Stone, IAEA, INDC(NDS)-0833, 2021).", "The isomer shift is against InSb, from the density at the nucleus by a straight line that is fitted to the measured shifts of 16 sites. In our tests that line put InSb itself at +0.47 mm/s, and not at zero. How well it ranks similar crystals hasn't been tested.", "Spin–orbit coupling is left out, which can move the gradients at and beside Sb. In our tests it moved some heavy elements' by next to nothing, and Bi's in Bi₂Se₃ by over half."], "values": {"sites": {"Sb": {"isomer_shift_mm_per_s": 0.39, "quadrupole_coupling_mm_per_s": 2.44, "Vzz_1e21_V_per_m2": -5.58, "asymmetry": 0.33, "Vzz_axis": "towards a neighbouring Mg"}}}, "structure": {"cell": {"a": 7.465, "b": 4.77, "c": 8.26}, "sites": [["Mg", "4c", 0.1312, 0.25, 0.0757], ["Ga", "4c", 0.0037, 0.25, 0.6881], ["Sb", "4c", 0.2377, 0.25, 0.4112]], "relaxed_in": "r²SCAN", "starting_structure": "a calculated one from the Alexandria database"}, "ground_state": {"method": "r²SCAN", "program": "dft", "energy_above_hull_meV_per_atom": 184, "magnetic_order": "none"}, "notes_on_the_results": {"notes": ["By Löwdin's projections, Sb's valence shell holds 1.65 s and 4.07 p electrons, of which the p orbital along the axis of Vzz holds 1.42 electrons, and the two across it 1.32 each on average. These counts move charge from anions to cations, so they compare only between sites with like neighbours, and to about 0.03 electron. In our tests an imbalance of under 0.2 electron followed the gradient poorly. In a few test crystals an s electron was worth about −19 mm/s of shift, and a p electron +1."]}, "run_times": {"this_property": ["r²SCAN single point with electric field gradients, 2 runs (12 atoms): 9 s (320 k-points) and 16 s (648 k-points) on 16 vCPUs (AMD EPYC).", "r²SCAN single point (12 atoms, 320 k-points): 15 s on 16 vCPUs (AMD EPYC).", "Together these used 11 vCPU-minutes."]}}